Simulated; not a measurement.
{"formula": "BaSi2", "space_group": "Pnma", "property": "barrier to an atom's migration", "of": {"atom": "Ba", "mechanism": "vacancy", "path": "the easiest"}, "method": {"name": "HSE06 in a supercell, on paths from nudged elastic bands in the learned potential PET-MAD", "program": "The DFT code, with UPET 0.3.1 and ASE 3.30 for the paths", "known_error": "In our tests on 21 barriers of charged defects in insulators, nearly all of them vacancies, HSE06 missed the measured one by 0.16 eV on average and was too low in 17, where r²SCAN missed by 0.13 eV; none of those defects was neutral."}, "notes": ["The barrier is the least energy, above the lowest form of one isolated vacancy, at which the hops that were found join into an endless path. The energy to make the vacancy, its binding to other defects, and zero-point motion are left out.", "The potential's own figures and the size corrections come from structures that the learned potential PET-MAD relaxed and DFT didn't. The potential was trained on r²SCAN.", "Each energy has its own size correction, for the strain between the defect and its periodic copies, which the potential finds in a cell of 288 atoms.", "HSE06 samples the supercell's whole zone with one special k-point.", "For such a defect a potential can be much farther from DFT than for a simple ion in a salt.", "An element's sites are numbered in the order in which the structure lists them.", "The search follows a limited number of forms and hops, and can miss a lower path.", "Fixed settings of the search for hops, unless a run says otherwise: BFGS relaxes the defect's forms to 0.015 eV/Å or for 150 steps, whichever comes first. Each hop is first relaxed halfway along, in up to 5 of the roomiest ways past the atoms in between. Only hops that may bear on a barrier, and a few more, get a band, by one of those ways. Another way gets one only if its middle lies below that band's top, so a lower way can be missed. A band starts with 5 to 9 images between its ends, and has springs of 1 eV/Å² and the improved tangent. FIRE moves it to 0.3 eV/Å or for 25 steps, and then, with its top image climbing and looser limits for the others, to 0.04 eV/Å or for 80 steps. A band that passes a resting place is split there. A top image that hasn't settled is then moved on its own, by BFGS. A hop is given up if its ends relax to other places, if over 0.12 eV/Å is left on its top image, or if an atom jumps over 2.2 Å between images. In a larger cell BFGS relaxes each form and saddle to 0.01 eV/Å or for 110 steps, with a saddle kept from moving along its unstable mode, or along its band if none is found. It counts as lost there if its fastest atom's distance to one of its 4 nearest neighbours changes by over 0.3 Å. Any band still running 120 minutes into the search is stopped, and so is any relaxation at 180 minutes.", "Fixed settings of the denser bands in PET-MAD: up to 12 hops that still have no saddle, and may decide the easiest path or the barrier that was asked for, get such bands from two starts, and keep the lower. Those have 7 to 35 images between their ends, whatever number the run has set, and springs of 5 eV/Å². FIRE moves them whole for up to 250 steps, and only then do their top images climb, by BFGS. They are given up 220 minutes into the search, and in this potential the search's other two limits on time are 180 minutes longer than usual.", "Fixed settings of DFT's correction of a hop: it takes up to 10 quasi-Newton steps, which start from the potential's force constants and move no atom over 0.2 Å. They end once the next is predicted to change the energy by under 0.02 eV, or 0.06 after the last that is allowed, and that change is added. A saddle whose first forces reach 0.15 eV/Å (rms) is also tested by a step off it, if any step is left. HSE06 takes its own such steps after the semilocal functional's, from that one's geometry and force constants wherever it has settled the cell."], "caution": "The crystal's structure or ground state is in some doubt; see the notes after the results.", "values": {"barrier_eV": 1.11, "path_crosses_the_crystal": "in the bc plane", "hops_calculated_in_DFT": [{"between": "Ba1 and Ba2", "length_Å": 4.38, "saddle_above_the_lowest_form_eV": 1.11}], "energy_above_the_lowest_form_eV": {"Ba1": 0.0, "Ba2": 0.07}, "neighbours_of_the_moving_atom": {"at_the_limiting_saddle": "5 Si at 3.12 to 3.45 Å, 3 more Si at 3.80 to 4.28 Å and 4 Ba at 4.37 to 4.98 Å", "nearest_other_atom_there": "Si at 4.49 Å", "nearest_Si_there_had_they_not_moved": "2.23 to 3.53 Å", "nearest_Si_when_it_is_on_its_lattice_site": "11 at 3.45 to 3.86 Å"}, "size_correction_in_the_barrier_eV": 0.04, "by_the_learned_potential_alone": {"barrier_eV": 1.14, "energies_along_the_limiting_hop_without_size_correction_eV": [0.02, 0.22, 0.64, 0.97, 1.1, 0.89, 0.51, 0.16, 0.0], "limiting_hop_bows_by_Å": 0.5}}, "structure": {"cell": {"a": 9.019, "b": 6.762, "c": 11.604}, "sites": [["Ba", "4c", 0.0142, 0.25, 0.1922], ["Ba", "4c", 0.3418, 0.25, 0.9047], ["Si", "4c", 0.1981, 0.25, 0.4668], ["Si", "4c", 0.4141, 0.25, 0.5897], ["Si", "8d", 0.1948, 0.0733, 0.6446]], "relaxed_in": "r²SCAN", "starting_structure": "a measured one from the Crystallography Open Database"}, "ground_state": {"method": "r²SCAN", "program": "dft", "energy_above_hull_meV_per_atom": 0, "magnetic_order": "none"}, "notes_on_the_results": {"notes": ["The supercell has 48 atoms and repeats every 11.3 Å, with the crystal's lattice held. The supercell is neutral, but its vacancy may pass charge to the crystal's bands, and a real one may be charged. The lattice is r²SCAN's, and HSE06's own could give another barrier.", "As the potential relaxes it, without DFT, the vacancy is lowest at Ba2. It is 0.03 eV higher at Ba1.", "The potential's figures are counted from its own lowest form, which it puts 0.03 eV below the one that is lowest in HSE06.", "The path that was followed crosses the crystal along b. With other hops, which only the potential followed here and puts no higher than the limiting one, a path crosses the crystal in the bc plane.", "For comparison, r²SCAN by the DFT code puts the limiting saddle 1.18 eV above the same form of the vacancy, with the same correction for the cell's size, where HSE06 has 1.11.", "At the saddle the supercell has an empty level that doesn't lie clearly above the crystal's valence band, so the vacancy itself may be charged. A band's carriers are described poorly by so few k-points, which can shift the barrier.", "The supercell's net moment is 2.0 μB with the vacancy at rest, and 2.0 at the saddle. Each was started from one pattern of spins, and other states of the spins or orbitals, which weren't searched, could shift the barrier.", "On the vacancy as r²SCAN had relaxed it, HSE06 found forces of 0.11 eV/Å (rms), and took 2 steps, which moved atoms by up to 0.12 Å. On the saddle as r²SCAN had relaxed it, HSE06 found forces of 0.13 eV/Å (rms), and took 1 step, which moved atoms by up to 0.10 Å.", "Of 11 candidate hops, the potential has a finished band for 3. The search dropped 1 of the 11 beforehand, for lying over about 5 eV halfway or for sliding to another resting place. With no correction for the cell's size, it has the limiting hop's top at 1.10 eV. The lowest hops that this calculation left to the potential are one from Ba1 to Ba2, of 4.46 Å in the ac plane, with its top at 0.97 eV; one from Ba1 to Ba2, of 4.80 Å, at 1.46 eV. Those with no finished band include one from Ba1 to Ba2, of 4.93 Å along ⟨102⟩, whose roughly relaxed middle lies at 2.30 eV.", "HSE06's barrier was sought only for the easiest path. In the semilocal functional, the easiest path takes 1.18 eV, and joining hops into one network in all three directions takes 1.23 eV, by a calculation that rests partly on structures which only the potential relaxed.", "In the supercell the potential has 1.10 eV for the saddle that limits its own easiest path, and on the same structures, with no atom moved, a second potential, PET-OMat, has 0.86 eV.", "The remaining notes are on the crystal's structure and ground state.", "The crystal's relaxation moved far from the starting structure.", "At its size, the gap in r²SCAN is typically 20 to 40% too narrow, by our tests, and can be under half the real one."]}, "run_times": {"this_property": ["HSE06 single point, 10 runs: from 11 s (24 atoms, 4 k-points) to 1.8 min (47 atoms, 1 k-point, spin-polarised) on 16 vCPUs (AMD EPYC), summing to 12 min.", "r²SCAN single point, 8 runs: from 9 s (24 atoms, 4 k-points) to 37 s (47 atoms, 1 k-point, spin-polarised) on 4 vCPUs (AMD EPYC), summing to 4.1 min.", "The learned potential PET-MAD, relaxations and nudged elastic bands for a vacancy's hops, then single points of the smaller cell in PET-OMat (47 atoms, at least 3 paths, minima and saddles relaxed again with 287 atoms): 8.2 min on 16 vCPUs (AMD EPYC).", "The learned potential PET-MAD, finite-difference Hessian to precondition DFT's steps, 3 runs (47 atoms): 34 to 39 s each on 4 vCPUs (AMD EPYC), summing to 1.8 min.", "Together these used 5.7 vCPU-hours."]}}